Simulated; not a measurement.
{"formula": "AgAu4", "space_group": "C2/m", "property": "relaxed structure and formation energy", "method": {"name": "r²SCAN", "program": "dft", "known_error": "On alloys and other crystals with few anions or none in our tests, it missed measured formation enthalpies by 0.05 eV per atom and volumes by 1.5% on average. Its competing phases and elements may have used any of our builds. Put on one zero, their energies agreed within 0.13 meV per atom in nine of ten, but about one magnetic run in fifty ended in another state."}, "notes": ["A learned potential took the relaxation's first steps, and DFT finished it. No distortion of lower symmetry was looked for, except any that an order of spins or orbitals brings, so the crystal may be unstable against one.", "The values with spin–orbit coupling rest on a further run, with no atom moved. All the others leave it out.", "The hull is built from a list of measured and predicted phases of these elements, in the same method. Most of those were relaxed by a learned potential and then loosely by DFT, which in a few left the potential's cell as it was.", "In our tests the cohesive energies of 22 transition metals missed by 0.4 eV per atom on average, and a compound carries its elements' errors in proportion.", "The states at the Fermi level are averaged over about 0.1 eV.", "A label such as Au1 counts that element's sites, in the structure's order.", "The formation energy is relative to fcc Ag and fcc Au."], "values": {"formation_energy_eV_per_atom": -0.039, "energy_above_hull_meV_per_atom": 9, "cohesive_energy_eV_per_atom": 3.35, "band_gap_eV": 0.0, "states_at_fermi_level_per_eV_per_atom": 0.25, "unenhanced_sommerfeld_coefficient_mJ_per_K2_per_mol_of_atoms": 0.59, "density_g_per_cm3": 17.02, "volume_Å3_per_atom": 17.48, "magnetic_order": "none", "formation_energy_with_spin_orbit_eV_per_atom": -0.038, "band_gap_with_spin_orbit_eV": 0.0, "states_at_fermi_level_with_spin_orbit_per_eV_per_atom": 0.26, "dimensions_of_bonding": 3, "is_polar": false, "nearest_neighbours_Å": {"Ag–Au": 2.88, "Au–Au": 2.89}, "neighbours": {"Ag": "10 Au (2 at 2.88, 4 at 2.92 and 4 at 2.93 Å) and 2 Ag at 2.91 Å [cuboctahedron]", "Au1": "3 Ag (1 at 2.88 and 2 at 2.93 Å) and 9 Au at 2.89 to 2.93 Å [cuboctahedron]", "Au2": "10 Au (6 at 2.91, 2 at 2.92 and 2 at 2.93 Å) and 2 Ag at 2.92 Å [cuboctahedron]"}, "lowest_mixture_of_other_formulas": [{"formula": "AgAu3", "space_group": "Pm-3m", "share_of_atoms": 0.64, "formation_energy_eV_per_atom": -0.06, "structure_is_from": "the Materials Project"}, {"formula": "AgAu8", "space_group": "I4/mmm", "share_of_atoms": 0.36, "formation_energy_eV_per_atom": -0.028, "structure_is_from": "Alexandria"}], "energy_above_that_mixture_meV_per_atom": 9}, "structure": {"cell": {"a": 9.65, "b": 2.909, "c": 7.115, "beta": 118.94}, "sites": [["Ag", "2a", 0, 0, 0], ["Au", "4i", 0.1995, 0, 0.8019], ["Au", "4i", 0.3989, 0, 0.5994]], "relaxed_in": "r²SCAN", "before_relaxation": {"source": "a calculated one from the Alexandria database", "space_group": "C2/m", "cell": {"a": 9.78, "b": 2.919, "c": 7.196, "beta": 118.87}, "sites": [["Ag", "2a", 0, 0, 0], ["Au", "4i", 0.1995, 0, 0.8013], ["Au", "4i", 0.3991, 0, 0.5997]]}}, "notes_on_the_results": {"notes": ["Another structure of this formula, one from Alexandria in space group I4/m, lies 5 meV per atom below the crystal. That structure has a formation energy of −0.044 eV per atom and 17.4 Å³ per atom, and is listed with 5 atoms in its primitive cell. On its own mesh of k-points, that structure's gap is zero in r²SCAN.", "No lower state came from starting with parallel spins."]}, "run_times": {"relaxation_and_ground_state": ["The learned potential PET-MAD, first guess at the structure, which DFT may not use (5 atoms): 16 s on 4 vCPUs (AMD EPYC).", "r²SCAN single point, 5 runs (5 atoms): from 11 s (400 k-points, light settings) to 28 s (1,080 k-points) on 4 vCPUs (Intel Xeon), summing to 91 s.", "r²SCAN relaxation, 2 runs (5 atoms, 5 steps): 12 s (432 k-points) and 22 s (1,080 k-points) on 16 vCPUs (Intel Xeon).", "r²SCAN single point with band energies (5 atoms, 525 k-points, bands at 637 k-points): 11 s on 16 vCPUs (Intel Xeon).", "r²SCAN single point with density of states (5 atoms, 240 k-points, 1,920-point k-mesh for the density of states): 10 s on 16 vCPUs (Intel Xeon).", "r²SCAN+SOC single point with density of states (5 atoms, 240 k-points, 1,920-point k-mesh for the density of states): 31 s on 16 vCPUs (Intel Xeon).", "Together these used 30 vCPU-minutes."]}}